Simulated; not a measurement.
{"formula": "CaSbO2Cl", "space_group": "Cmcm", "property": "orbital make-up of the electronic states", "method": {"name": "r²SCAN, with Löwdin's projections of the states", "program": "our DFT code", "known_error": "In our tests on 61 crystals, our DFT code and VASP agreed within 0.05 eV on a centre and 1 point on a share nine times in ten, but another choice of orbitals often changes a share by 10 to 60% of itself, and typically moves a centre by 0.1 eV, or by 0.3 for an early metal's d and 0.7 for a metal's p."}, "notes": ["Our DFT code projects the states on free atoms' orbitals, made orthogonal by Löwdin's method, and our own script averages over energy, so counts and shares are approximate.", "A shell's centre is the mean energy of the middle 80% of its filled states, over all its element's atoms, and its marks are the means around their 10% and 90% points. Its count includes its share of the bonds, so a formally empty shell has one too.", "What a shell has below the lowest energy that is counted, as in the 2s bands of N, O and F, is left out, so its count can be short.", "Energies are from the valence-band top, and states are counted down to −12 eV, or −17 for Sb 5s. A shell may have gaps between its marks, so its centre is a mean and needn't be a level. Weight in a distant band can pull a mark far out, and the centre too.", "The shares of the highest filled and the lowest empty state are means over any states that are degenerate with them. Those within 0.3 eV can differ, since a flatter band nearby can outweigh that state.", "The rest of the states lies in shells that aren't named, such as most elements' outer s, or in no orbital, as between the atoms. Most metals' empty p shells aren't projected on, so their neighbours' counts and shares take in part of that weight.", "The empty d shell of Ca is projected on for the shares, and not for the counts.", "The d shell of Ca is wide enough to take in part of the neighbours' states, so its weight in the filled states can be too high.", "These states are calculated without spin–orbit coupling, which would split Sb 5p.", "The remaining notes are on the crystal's structure and ground state.", "The gap in r²SCAN is typically 20 to 30% too narrow, by our tests."], "caution": "The crystal's structure or ground state is in some doubt; see the notes after the results.", "structure": {"cell": {"a": 5.518, "b": 11.613, "c": 5.377}, "sites": [["Ca", "4c", 0, 0.1104, 0.25], ["Sb", "4c", 0, 0.4182, 0.25], ["O", "8e", 0.2683, 0, 0], ["Cl", "4c", 0, 0.758, 0.25]], "relaxed_in": "r²SCAN", "starting_structure": "a calculated one from the Open Quantum Materials Database"}, "values": {"filled_shells": {"Sb 5s": {"electrons_per_atom": 1.5, "centre_eV": -6.31, "lower_mark_eV": -9.4, "upper_mark_eV": -0.5}, "Sb 5p": {"electrons_per_atom": 1.6, "centre_eV": -3.71, "lower_mark_eV": -5.5, "upper_mark_eV": -0.5}, "O 2p": {"electrons_per_atom": 5.1, "centre_eV": -3.24, "lower_mark_eV": -6.2, "upper_mark_eV": -1.5}, "Cl 3p": {"electrons_per_atom": 5.7, "centre_eV": -2.69, "lower_mark_eV": -4.0, "upper_mark_eV": -1.7}}, "shares_within_0.3_eV_of_the_valence_band_top_percent": {"O 2p": 39, "Sb 5s": 21, "Sb 5p": 20, "Cl 3p": 14, "Ca 3d": 2, "the rest": 3}, "shares_within_0.3_eV_of_the_conduction_band_bottom_percent": {"Sb 5p": 50, "Ca 3d": 12, "O 2p": 5, "Sb 5s": 3, "Cl 3p": 3, "the rest": 27}, "shares_of_the_highest_filled_state_percent": {"O 2p": 41, "Sb 5s": 21, "Sb 5p": 18, "Cl 3p": 14, "Ca 3d": 2, "the rest": 4}, "shares_of_the_lowest_empty_state_percent": {"Sb 5p": 59, "Ca 3d": 3, "Cl 3p": 3, "O 2p": 1, "Sb 5s": 1, "the rest": 33}}, "ground_state": {"method": "r²SCAN", "program": "our DFT code", "energy_above_hull_meV_per_atom": 11, "magnetic_order": "none"}, "notes_on_the_results": {"notes": ["The remaining notes are on the crystal's structure and ground state.", "The crystal lies 11 meV per atom above another structure of this formula, one from OQMD in space group P2_1/m."]}, "run_times": {"this_property": ["Our DFT code, r²SCAN single point with density of states, 2 runs (10 atoms, 5×5×5 k-mesh, 11×11×11 k-mesh for the density of states): 17 to 21 s each on 16 vCPUs (Intel Xeon).", "Of these, the runs added for the analysis of the shells (methods run: r²SCAN) used 5.6 vCPU-minutes.", "Of these, the runs added for the analysis of the band edges (methods run: r²SCAN) used 4.5 vCPU-minutes.", "A calculation may also rest on runs that weren't added for it."]}}